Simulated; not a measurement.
{"formula": "Ba4PbCl10", "space_group": "R-3m", "property": "spin–orbit splittings at the band edges", "method": {"name": "r²SCAN with spin–orbit coupling", "program": "dft", "known_error": "In our tests on 11 semiconductors with no atom heavier than tellurium, r²SCAN's split-off energies were typically 5% under the measured ones (in Carrier and Wei, arXiv:cond-mat/0403409), while its gaps are usually too narrow, and its spin splittings have had only one test against measurement (Sakano et al., arXiv:1205.3005)."}, "notes": ["The bands, and so the gap, were made self-consistent with spin–orbit coupling, with no atom moved.", "The crystal has an inversion, which with time reversal keeps every level twofold, so no band's spins are split.", "The ground state's gap with the coupling is from another run, whose band edges were sought in another way.", "Coordinates of k are in the reciprocal axes of the conventional cell.", "The remaining notes are on the crystal's structure and ground state.", "Without spin–orbit coupling, the gap in r²SCAN+rVV10 of a halide of Tl or Pb is typically about 10% too narrow.", "With spin–orbit coupling a gap in r²SCAN+rVV10 is usually too narrow, so it needn't be nearer the real one than the gap without."], "values": {"r²SCAN_gap_without_the_coupling_eV": 4.91, "r²SCAN_gap_with_the_coupling_eV": 3.88, "valence_top_at": "near k = (0, 0.5, 0.5)", "conduction_bottom_at": "zone-boundary point k = (0, 0, 1.5)", "valence_spin_splitting_meV": 0, "valence_spin_splitting_coefficient_α_eV_Å": 0, "conduction_spin_splitting_meV": 0, "conduction_spin_splitting_coefficient_α_eV_Å": 0}, "structure": {"cell": {"a": 5.117, "c": 62.314}, "sites": [["Ba", "6c", 0, 0, 0.2007], ["Ba", "6c", 0, 0, 0.3978], ["Pb", "3a", 0, 0, 0], ["Cl", "6c", 0, 0, 0.0474], ["Cl", "6c", 0, 0, 0.1499], ["Cl", "6c", 0, 0, 0.2516], ["Cl", "6c", 0, 0, 0.3474], ["Cl", "6c", 0, 0, 0.4487]], "relaxed_in": "r²SCAN+rVV10", "starting_structure": "a calculated one, made by putting other elements into a structure from the Materials Project or the Crystallography Open Database and relaxing it with the learned potential PET-OMat"}, "ground_state": {"method": "r²SCAN+rVV10", "program": "dft", "energy_above_hull_meV_per_atom": 22, "magnetic_order": "none"}, "notes_on_the_results": {"notes": ["Without the coupling, neither edge is a threefold level that lies clear of the other bands, so no split-off energy is given."]}, "run_times": {"this_property": ["r²SCAN single point, 2 runs (15 atoms): 13 s (25 k-points) and 22 s (100 k-points) on 4 vCPUs (Intel Xeon).", "r²SCAN single point with band energies, 2 runs (15 atoms, 25 k-points): 21 s (bands at 16 k-points) and 24 s (bands at 21 k-points) on 4 vCPUs (Intel Xeon).", "r²SCAN+SOC single point with band energies (15 atoms, 25 k-points, with a search for the band edges over many further k-points): 17 s on 16 vCPUs (Intel Xeon).", "Together these used 9.9 vCPU-minutes."]}}